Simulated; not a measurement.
{"film": "amorphous In–Ga–Zn oxide (In:Ga:Zn = 1:1:4)", "defect": "one H in an oxygen vacancy", "method": "Plane-wave PAW DFT in VASP 6.6.1, with the potentials In_d, Ga_d_GW, Zn, O and H, at 450 eV, in a periodic amorphous cell of about 72 metal atoms, made self-consistent at the one k-point (¼, ¼, ¼). Each run begins with a rough one in PBEsol, which in a charged cell gives a BRMIX warning, as it starts from neutral atoms. Every run is a single point at a structure that r²SCAN relaxed in our DFT code, in a cell that a learned potential had quenched. A defect's structure is a minimum from a search about one site. It needn't be the lowest there, nor its charge the stable one. The cell has one defect for about 100 O, and a uniform background cancels any charge. Its O are matched to the perfect film's by the least movement, which also names any vacant site, and a distance from the defect is from the nearest of that site and its H. r²SCAN and LAK are meta-GGAs, and HSE06 is a screened hybrid. A shift is a core electron's binding energy, as XPS sees it, less its element's mean in the perfect cell. An initial-state shift has no hole, and is that of the depth of r²SCAN's 1s level, for the metals too. A shift with the hole comes from the cost in total energy of taking an electron from one atom's O 1s, In 3d, Ga 2p or Zn 2p shell and out of the cell, while the valence electrons relax, without spin, and the atoms and the other core electrons are held. That cost less the 1s level's depth is set against its mean over eight O, or two atoms of that metal, drawn at random from the perfect cell, and the difference is added to the initial-state shift. A defect's cell is aligned with the perfect one on the levels of the half of the atoms that lie furthest from the defect. The atoms described are any hydroxyl's O, the nearest metal to any H on metal and, where electrons are trapped, the nearby metal or pair of metals whose spheres gain most s electrons in r²SCAN. Beside an H, those must also match the metals that hold the electrons in our DFT code. If that leaves no O or no metal, the most changed one is added, which is that within 4 Å whose 1s level the defect moves most, up or down. In, Ga and Zn count as bonded to O within 2.65, 2.35 and 2.5 Å, and to H within 2.45, 2.2 and 2.25, and H to O within 1.3.", "film's_making": "The film is modelled by 6 cubic, periodic and stoichiometric cells of 156 atoms, with no surface and no hydrogen of their own. A learned potential cooled each from a melt, at 10 K/ps from 1,900 to 700 K, at no pressure. 2 more of this film's cells were dropped for beginning to crystallise. r²SCAN relaxed the cells to zero pressure, though a cube keeps a shear stress of about 1 GPa, and aged them: it put a vacancy (neutral, and +2) or a proton at each O, or a hydride beside each metal atom, relaxed, undid that and relaxed again, and kept any form that was over 0.04 eV lower with no O–O or metal–metal bond. A wider search can still find lower ones. A sputtered or ALD film isn't made so, and its structure may differ.", "known_errors": "An initial-state shift can have the wrong sign beside a defect: in our first 450 or so defects, r²SCAN's hole added 0.4 to 1.0 eV at a hydroxyl, and took 0.3 to 1.0 eV from a metal with trapped electrons, 0.2 ± 0.1 from a hydride's metal and 0.1 ± 0.2 from an O beside a vacancy. Beside a charged defect that was alone, with no free carriers, the shifts would be roughly 0.2 eV higher for each positive charge and lower for each negative one, which can be 100% of them, and that isn't added. The few drawn atoms leave the zero of the shifts with a hole unsure by about 0.04 eV, or 8% of a shift of 0.5 eV. In five defects' cells, a cutoff of 600 eV or four k-points moved r²SCAN's shifts by at most 0.01 eV, or 2% of their mean size. Between gases, such shifts were within about 5% of those of PySCF with all electrons, though each metal had only two or three gases. No larger cell was tried, and no second code has repeated a film.", "lab_check": "Against hydroxyls' measured O 1s shifts in eight crystalline hydroxides and oxyhydroxides, r²SCAN's were 14% (0.16 eV) off on average, mostly too small, which passes our bar of 25%. LAK's and HSE06's were 12% off. In amorphous InGaZnO₄, ZnGa₂O₄ and ZnAl₂O₄, seven separations of O 1s from a metal's line, less the same in that metal's own oxide, were 92% (0.23 eV) off in r²SCAN, which misses that bar, though the sources themselves scatter by 0.1 to 0.3 eV. The shifts of metal–metal bonds in GaSe and InSe had the right sign and were 33% too small, but are too few for a test. No shift at a vacancy or a hydride was checked.", "series": "XPS shifts: single H atoms in oxygen vacancies in amorphous In–Ga–Zn oxide (In:Ga:Zn = 1:1:4)", "cell": {"name": "cell 5, site 98", "atoms_with_no_defect": "In12 Ga12 Zn48 O84", "side_Å": 12.55, "film's_density_g/cm³": 5.7}, "charge": "−1", "hydrogen_is": "H on metal", "metals_about_the_vacant_site_in_the_perfect_film": "InZn3", "atoms_within_4_Å_of_the_defect_or_described_below,_by_their_numbers_in_this_cell,_xyz_in_Å": "the vacant site: 0.10 -0.24 0.09; H 155: 0.00 0.00 0.00; Zn 30: -0.92 -1.08 -1.04; Zn 46: 0.84 1.11 -1.06; Zn 51: -1.25 -0.09 1.56; In 7: 1.21 -2.29 0.84; O 105: -0.05 -1.49 2.36; O 75: -0.30 -2.88 -0.46; O 131: 2.26 1.76 0.04; O 89: -2.51 -0.07 -1.42; O 94: -0.48 1.80 -2.29; O 150: -0.16 -1.38 -2.91; O 82: 2.25 0.44 -2.32; O 141: 2.82 -1.24 1.64; O 125: 2.53 -2.20 -0.96; O 149: 0.87 1.60 2.82; O 116: -1.96 1.43 2.36; Zn 29: 0.85 -0.15 3.59; Ga 21: 2.40 2.00 1.88; In 11: -2.88 2.00 -1.39; In 0: 1.97 -1.56 -2.92; Zn 57: -0.66 0.49 -3.78; In 9: -3.40 -1.48 1.25", "about_this_form": ["In r²SCAN this form's highest filled level lies over the conduction edge or within 0.3 eV of it, so in a larger cell the band may take its electrons.", "Its H is bonded as at charge +1, and metals nearby trap the two further electrons. Except in Ga-rich films with no In, such forms nearly always lie over their site's form at +1 in HSE06, even with the Fermi level at the conduction edge.", "The film doesn't go back once this defect is undone, so its changes include a lasting rearrangement."], "atoms": [{"line": "O 1s of atom 116", "is": "the most changed O within 4 Å", "neighbours_(and_how_many_O_each_metal_has)": "Zn at 1.86 Å (2 O), Zn at 1.94 Å (4 O), In at 2.06 Å (5 O)", "from_the_defect_Å": 3.39, "in_the_perfect_film": "Zn at 1.92 Å (4 O), In at 2.10 Å (4 O), In at 2.14 Å (5 O), Zn at 2.27 Å (5 O)", "moved_from_there_Å": 0.38, "initial-state_shift_in_r²SCAN_eV": -0.53, "of_which_the_change_from_the_perfect_film_eV": -1.33, "shift_with_the_hole_eV": {"r²SCAN": -0.83, "LAK": -0.88, "HSE06": -0.89}}, {"line": "Zn 2p of atom 46", "is": "the nearest metal to an H on metal", "neighbours": "O at 1.91, 1.93 and 2.00 Å; H at 1.75 Å; nearest metal Zn at 2.82 Å", "from_the_defect_Å": 1.75, "in_the_perfect_film": "O at 1.91, 1.93, 1.94 and 2.00 Å; nearest metal Zn at 3.01 Å", "moved_from_there_Å": 0.02, "initial-state_shift_in_r²SCAN_eV": 0.56, "of_which_the_change_from_the_perfect_film_eV": 0.92, "shift_with_the_hole_eV": {"r²SCAN": 0.16, "LAK": 0.1, "HSE06": 0.17}}, {"line": "In 3d of atom 9", "is": "a metal with a share of the trapped electrons", "neighbours": "O at 2.12, 2.19 and 2.23 Å; nearest metal Zn at 2.57 Å", "from_the_defect_Å": 3.89, "in_the_perfect_film": "O at 2.03, 2.05, 2.09 and 2.10 Å; nearest metal Zn at 2.99 Å", "moved_from_there_Å": 3.34, "s_electrons_gained_in_r²SCAN": 0.17, "initial-state_shift_in_r²SCAN_eV": 0.1, "of_which_the_change_from_the_perfect_film_eV": -0.43, "shift_with_the_hole_eV": {"r²SCAN": -0.51, "LAK": -0.51, "HSE06": -0.56}}, {"line": "Zn 2p of atom 51", "is": "a metal with a share of the trapped electrons", "neighbours": "O at 1.86 and 2.01 Å; H at 2.00 Å; nearest metal In at 2.57 Å", "from_the_defect_Å": 2.0, "in_the_perfect_film": "O at 1.87, 1.92, 2.06 and 2.11 Å; nearest metal Zn at 2.64 Å", "moved_from_there_Å": 0.73, "s_electrons_gained_in_r²SCAN": 0.06, "initial-state_shift_in_r²SCAN_eV": 1.03, "of_which_the_change_from_the_perfect_film_eV": 0.48, "shift_with_the_hole_eV": {"r²SCAN": 0.19, "LAK": 0.09, "HSE06": 0.16}}], "other_atoms_within_4_Å": {"columns": "the atom (and its neighbours), its distance from the defect in Å, its initial-state shift in r²SCAN, and the change in that from the perfect film, in eV", "rows": ["Zn 30 (3 O and 1 H, was 4 O) 1.74 0.90 0.71", "In 7 (5 O, was 6 O) 2.45 -0.16 0.50", "O 105 (InZn3) 2.60 0.34 0.29", "O 75 (InZn3) 2.73 -0.04 0.24", "O 131 (InGaZn) 2.86 -0.35 0.11", "O 89 (InZn2, was InZn3) 2.88 -0.40 -0.59", "O 94 (InZn3) 2.95 0.02 -0.15", "O 150 (InGaZn2) 3.22 0.56 0.06", "O 82 (In2Zn2) 3.26 -0.21 -0.07", "O 141 (InGaZn) 3.28 -0.39 0.21", "O 125 (In2Ga) 3.29 -0.18 0.23", "O 149 (GaZn2, was GaZn3) 3.36 -0.53 -0.85", "Zn 29 (4 O) 3.58 -0.30 -0.69", "Ga 21 (4 O) 3.65 -0.54 -0.41", "In 11 (6 O) 3.77 0.04 -0.11", "In 0 (5 O) 3.78 0.19 0.06", "Zn 57 (4 O) 3.87 0.06 -0.28"]}, "initial-state_shifts_in_r²SCAN_of_the_cell's_83_O": {"mean_change_from_the_perfect_film_of_the_11_within_4_Å_eV": -0.17, "greatest_eV": {"here": 0.86, "at_the_same_sites_in_the_perfect_film": 0.85}, "number_over_+0.8_eV": {"here": 2, "at_the_same_sites_in_the_perfect_film": 1}}, "rough_addition_to_the_shifts_beside_the_defect_if_it_were_alone,_with_no_background_or_free_carriers,_as_a_point_charge_in_the_film's_calculated_static_permittivity_eV": -0.22, "mean_seconds_for_one_hole_on_16_vCPUs,_with_the_last_two_starting_from_r²SCAN's_orbitals": {"the start in PBEsol": 273, "r²SCAN": 395, "LAK": 415, "HSE06": 2548}, "run_times": ["r²SCAN ground state, with core levels and field gradients, in VASP, 2 runs (156 atoms): 602 to 658 s each on 16 vCPUs (AMD EPYC, Intel Xeon).", "single points with a core hole in r²SCAN, then LAK, then HSE06, in VASP, 4 runs (156 atoms): 3,071 to 3,976 s each on 16 vCPUs (AMD EPYC, Intel Xeon).", "LAK ground state, with core levels and field gradients, in VASP (156 atoms): 673 s on 16 vCPUs (AMD EPYC).", "HSE06 ground state, with core levels and field gradients, in VASP (156 atoms): 2,723 s on 16 vCPUs (AMD EPYC)."]}